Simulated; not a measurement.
{"formula": "LaRhCu", "space_group": "Imma", "property": "Bader charges", "method": {"name": "r²SCAN, with Bader's analysis of the density", "program": "our DFT code", "known_error": "In our tests on over 100 crystals, our DFT code's and VASP's mean charges of an element differed by 0.01 e in the median, and by about 0.3 e at most, in perchlorates, where our DFT code's match a calculation with all the electrons."}, "notes": ["A Bader charge is not an oxidation state: in a salt it's usually smaller, and in an alloy it also counts how the atoms share the space.", "Our own script averages the atoms' charges, and gives any maximum of the density on a bond between two like atoms of a non-metal or metalloid to those atoms.", "Electrons between the atoms, as in an electride, count as an atom's unless the density has a maximum there."], "values": {"mean_charges_e": {"La": 1.25, "Rh": -0.94, "Cu": -0.31}, "mean_basin_volumes_Å3": {"La": 20.1, "Rh": 20.0, "Cu": 14.8}}, "structure": {"cell": {"a": 4.889, "b": 5.709, "c": 7.873}, "sites": [["La", "4e", 0, 0.25, 0.6194], ["Rh", "4a", 0, 0, 0], ["Cu", "4c", 0.25, 0.25, 0.25]], "relaxed_in": "r²SCAN", "starting_structure": "a calculated one from the Alexandria database"}, "ground_state": {"method": "r²SCAN", "program": "our DFT code", "energy_above_hull_meV_per_atom": 60, "magnetic_order": "none"}, "run_times": {"this_property": ["Our DFT code, r²SCAN single point with Bader charges (6 atoms, 10×10×10 k-mesh): 24 s on 4 vCPUs (AMD EPYC)."]}}